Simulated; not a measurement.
{"formula": "Ti3VFe4", "space_group": "P4/mmm", "property": "magnetic ground state among collinear orders", "method": {"name": "r²SCAN", "program": "dft", "known_error": "On metals of V to Ni other than oxides and halides in our tests, it told rightly whether a magnet has a net moment or is an antiferromagnet in 82 of 96, made strong magnets' net moments 14% too large on average, and gave moments to 13 of 22 that have no magnetic order. Its competing phases and elements may have used any of our builds. Put on one zero, their energies agreed within 0.13 meV per atom in nine of ten, but about one magnetic run in fifty ended in another state."}, "notes": ["The moments are spins alone, and a site's is that within a sphere whose radius is about 0.4 of its atom's shortest bond.", "A label such as Ti1 counts that element's sites, in the structure's order.", "The polarisation is averaged over about 0.1 eV.", "Moments that are too large can reverse the polarisation's sign, as they do in iron.", "r²SCAN puts the magnetic metals Cr, Fe and Co too low in energy beside many of their compounds, so one that has been made can seem unstable, most of all where that element is among its competing phases.", "In our tests r²SCAN made most magnetic metals' net moments too large, a few by over half. A weak moment can be several times too large, and even a large one may not be real."], "caution": "Some of these results are doubtful; see the notes after them.", "structure": {"cell": {"a": 2.982, "c": 11.98}, "sites": [["Ti", "1a", 0, 0, 0], ["Ti", "2g", 0, 0, 0.2499], ["V", "1b", 0, 0, 0.5], ["Fe", "2h", 0.5, 0.5, 0.1266], ["Fe", "2h", 0.5, 0.5, 0.3816]], "relaxed_in": "r²SCAN", "starting_structure": "a calculated one from the Alexandria database"}, "values": {"magnetic_order": "ferrimagnetic", "kind_of_order_is_decided_in_this_method": true, "net_moment_μB_per_formula_unit": 2.28, "magnetisation_T": 0.25, "site_moments_μB": {"Ti1": -0.83, "Ti2": -0.84, "V": -1.53, "Fe1": 1.81, "Fe2": 2.27}, "spin_polarisation_at_fermi_level_percent": 6, "list_of_orders": [{"order": "the ground state's order (spins opposed in all of the Fe2–V pairs at 2.54 Å, all of the Fe1–Ti2 pairs at 2.57 Å, all of the Fe1–Ti1 pairs at 2.59 Å, none of the Fe2–Fe2 pairs at 2.84 Å and none of the Fe1–Fe1 pairs at 2.98 Å)", "energy_meV_per_magnetic_atom": 0}, {"order": "spins opposed in all of the Fe1–Ti2 pairs at 2.57 Å, all of the Fe1–Ti1 pairs at 2.59 Å, all of the Fe2–Fe2 pairs at 2.84 Å and none of the Fe1–Fe1 pairs at 2.98 Å (0.3 to 0.6 μB on Ti, 0.1 μB on V and 1.2 to 1.7 μB on only 3/4 of the Fe)", "energy_meV_per_magnetic_atom": 76}, {"order": "spins opposed in all of the Fe1–Ti2 pairs at 2.57 Å, all of the Fe2–Fe2 pairs at 2.84 Å and none of the Fe1–Fe1 pairs at 2.98 Å (0.6 μB on only 2/3 of the Ti, no moment on V and 1.0 to 1.6 μB on Fe)", "energy_meV_per_magnetic_atom": 77}]}, "ground_state": {"method": "r²SCAN", "program": "dft", "energy_above_hull_meV_per_atom": 20}, "notes_on_the_results": {"notes": ["By their coarse meshes of k-points, the list's energies can be several meV off.", "Spins are opposed in all of the Fe2–V pairs at 2.54 Å and in none of the Fe2–Fe2 pairs at 2.84 Å.", "This is the lowest state found from 80 collinear starts. The list's distances and energies, per V or Fe atom, are from rougher runs with fewer k-points, on the structure relaxed from parallel spins. Some spins of a parallel start turned over by themselves, so there is no relaxed parallel state to compare with. The list leaves out further states, from +77 up."]}}